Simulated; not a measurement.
{"formula": "Zr3Au", "space_group": "Pm-3n", "property": "relaxed structure and ground state", "method": {"name": "PBE+D3", "program": "dft", "in_general": "The crystal is relaxed with density functional theory in a plane-wave PAW code, using PBE+D3, with spin. That is PBE, a GGA functional, with the D3(BJ) correction for dispersion forces. DFT starts from a learned potential's guess (PET-MAD or PET-OMat) where that lies near the starting structure, and from the starting structure too where the guess goes far. A few collinear magnetic orders are tried wherever a moment survives, and the relaxation keeps the starting symmetry unless such an order lowers it. All this is at 0 K, for perfectly ordered crystals, without zero-point energy, spin–orbit coupling or a Hubbard U."}, "structure": {"cell": {"a": 5.451}, "sites": [["Zr", "6c", 0.25, 0, 0.5], ["Au", "2a", 0, 0, 0]], "relaxed_in": "PBE+D3", "starting_structure": "a measured one from the Crystallography Open Database", "before_relaxation": {"space_group": "Pm-3n", "cell": {"a": 5.486}, "sites": [["Zr", "6c", 0.25, 0, 0.5], ["Au", "2a", 0, 0, 0]]}}, "values": {"volume_Å3_per_atom": 20.25, "density_g_per_cm3": 9.65, "formation_energy_eV_per_atom": -0.386, "band_gap_eV": 0.0, "magnetic_order": "none"}, "measured": ["Measured at an unlisted temperature: a = 5.486 Å (Zeitschrift für Metallkunde 53, 433, 1962; COD 1510331). The relaxed volume is 1.9% smaller."], "notes_on_the_results": {"notes": ["Relaxed Zr₃Au: space group Pm-3n, 8 atoms in the primitive cell, 20.25 Å³ per atom, 9.65 g/cm³", "Neighbours: Zr has 10 Zr (2 at 2.73 and 8 at 3.34 Å) and 4 Au at 3.05 Å. Au has 12 Zr at 3.05 Å [icosahedron].", "Formation energy: −0.386 eV per atom, from hcp Zr (space group P6_3/mmc) and fcc Au (space group Fm-3m).", "Magnetism: no moments. No lower state came from starting with parallel or opposed spins.", "Band gap (PBE+D3): none, so it is a metal. The density of states at the Fermi level, averaged over about 0.1 eV, is 1.05 per eV per atom."]}, "run_times": {"this_calculation": ["PBE+D3 single point, 14 runs: from 3 s (8 atoms, 256 k-points, light settings) to 26 s (16 atoms, 128 k-points, spin-polarised, light settings) on 4 vCPUs, summing to 2.9 min.", "PBE+D3 single point, 2 runs (16 atoms, 128 k-points, spin-polarised, light settings): 8 to 10 s each on 16 vCPUs (AMD EPYC).", "PBE+D3 relaxation (8 atoms, 256 k-points, 5 steps): 10 s on 4 vCPUs (Intel Xeon).", "PBE+D3 single point with band energies (8 atoms, 7×7×7 k-mesh, bands at 68 k-points): 23 s on 4 vCPUs (Intel Xeon).", "s-dftd3, D3 dispersion energies at several volumes (8 atoms): 1 s on 4 vCPUs (AMD EPYC).", "Together these used 19 vCPU-minutes."]}}